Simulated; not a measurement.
{"formula": "ScNpO3", "space_group": "Pnma", "property": "refractive index and optical absorption", "method": {"name": "r²SCAN by independent particles, moved to HSE06's gap, without excitons, local fields, phonons or spin–orbit coupling", "program": "dft", "known_error": "We have no test on magnets, and in our tests on 54 other crystals with direct gaps over 1.2 eV, it missed the refractive index measured below the gap by 3% on average."}, "notes": ["In a magnet one shift for all transitions is crude, and those within an ion's own shell, which colour many such crystals, are missing. With Np, spin–orbit coupling could lower the edge by anything from almost nothing to about 1.2 eV, and no value from this spectrum is corrected for that. If p, d or f levels of Np form a band edge, spin–orbit coupling mixes them, which can brighten a weak or forbidden transition, though not one that parity forbids. r²SCAN misplaces the f levels of Np, so the transitions from or to them are unreliable.", "Spin–orbit coupling, which is left out, splits a partly filled f shell, and may change the gap and this spectrum markedly.", "The onsets share the error of HSE06's gap. We have no test on such magnets, and in our tests on four magnetic dioxides of actinides HSE06 missed the measured gap by 0.3 eV on average.", "The remaining notes are on the crystal's structure and ground state.", "A partly filled 5f shell has several states in r²SCAN, and a calculation can end in one that is up to 0.1 eV per atom above the lowest, with another gap and another ranking of the magnetic orders.", "The ground state's moments on neptunium are the spins alone, without the orbital moments that spin–orbit coupling brings. The real moments on neptunium, and their order, may be quite different, or they may vanish.", "r²SCAN puts the filled 5f levels of neptunium too high and the empty ones too low, so the real gap may be much wider than r²SCAN's, as it was by 1.5 to 2 eV in our tests of three dioxides.", "With spin–orbit coupling a gap in r²SCAN is usually too narrow, so it needn't be nearer the real one than the gap without.", "r²SCAN can choose the wrong magnetic order, or give one to a crystal that really has none."], "values": {"refractive_index_at_long_wavelengths": 2.21, "electronic_permittivity": 4.87, "refractive_index_at_589_nm": 2.3, "birefringence_at_long_wavelengths": 0.009, "birefringence_at_589_nm": 0.006, "abbe_number": 14, "onset_of_direct_absorption_at_1_per_μm_eV": 3.19, "onset_above_band_gap_eV": 0.09, "onset_of_direct_absorption_at_10_per_μm_eV": 3.26, "direct_absorption_at_589_nm_per_μm": 0, "efficiency_of_an_ideal_solar_cell_0.5_μm_thick_by_direct_absorption_percent": 2.8}, "structure": {"cell": {"a": 5.824, "b": 7.997, "c": 5.575}, "sites": [["Sc", "4a", 0, 0, 0], ["Np", "4c", 0.0544, 0.25, 0.4887], ["O", "4c", 0.4632, 0.25, 0.606], ["O", "8d", 0.1931, 0.553, 0.6908]], "relaxed_in": "r²SCAN", "starting_structure": "a calculated one from the Open Quantum Materials Database"}, "ground_state": {"method": "r²SCAN", "program": "dft", "energy_above_hull_meV_per_atom": 0, "magnetic_order": "antiferromagnetic"}, "notes_on_the_results": {"notes": ["Every transition is moved up by 1.44 eV, which makes the least direct gap 3.19 eV, as in HSE06. The band gap in HSE06 is 3.10 eV, and without phonons nothing is absorbed between the two.", "The transition across r²SCAN's least direct gap, at Γ, is weak: its Kane energy 2|p|²/m is 0.07 eV, as a mean over polarisations (0.05 along a, 0.09 along b and 0.05 along c). Several states lie at each end, and the Kane energy is summed over those at one end. No transition at that point up to 3.0 eV higher has a mean Kane energy of 1 eV. But absorption is strong just above that gap, so the transition across the least direct gap doesn't describe the edge.", "Up to 10 eV, the mean ε₂, smoothed by 0.1 eV, has peaks of 2.7 at 3.4 eV, 3.1 at 4.1 eV and 5.6 at 8.7 eV.", "Sunlight (AM1.5G) offers 1.3 mA/cm² above the band gap of 3.10 eV, of which a film 500 nm thick on a mirror, with no reflection at its front, absorbs 1.1 by direct transitions. With only the radiative loss of a perfect absorber with that gap, a film's efficiency would be 2.8%."]}, "run_times": {"this_property": ["HSE06 single point with band energies, 2 runs (20 atoms, 36 k-points, bands at 8 k-points, spin-polarised): 6.2 to 9.0 min each on 16 vCPUs (AMD EPYC).", "PBEsol+U single point, 2 runs (20 atoms, 12 k-points, spin-polarised): 57 s to 1.9 min each on 4 vCPUs (Intel Xeon).", "PBEsol+U search for the lowest filling of the orbitals (20 atoms, 12 k-points, spin-polarised, light settings): 2.4 min on 4 vCPUs (Intel Xeon).", "r²SCAN single point with independent-particle optics, 2 runs (20 atoms, 150 k-points, spin-polarised): 67 s (1 k-point for the optics, 97 empty bands) and 7.2 min (126 empty bands, k·p interpolation between the k-points) on 16 vCPUs (AMD EPYC).", "Together these used 6.6 vCPU-hours."]}}